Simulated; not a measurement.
{"formula": "Ba3MgTaNbO9", "space_group": "P3m1", "property": "elastic stiffness", "method": {"name": "r²SCAN, from the stresses under strains of about 1% with the atoms relaxed, at 0 K", "program": "dft", "known_error": "In our tests of r²SCAN on semiconductors and insulators without moments, the bulk modulus was typically 6% from the measured one (167 crystals), and the shear modulus 4%, mostly too high (57)."}, "notes": ["The constants are the independent ones, in Voigt's notation, with x along a and y in the plane of a and b.", "The first three moduli are a polycrystal's, as Hill's means of Reuss's and Voigt's bounds, and they give the sound speeds and the Debye temperature. The hydrostatic bulk modulus is a single crystal's, in the limit of zero pressure. The minimum conductivity is Cahill's estimate of what vibrations alone would carry in the same solid fully disordered, at high temperature, and isn't the crystal's.", "An elastically stable crystal can still have unstable vibrations.", "The values leave out spin–orbit coupling.", "The remaining notes are on the crystal's structure and ground state.", "In a wide-gap oxide of Ti, V, Nb, Ta, Mo or W, the gap in r²SCAN is typically 0 to 15% below the measured edge of absorption, by our tests."], "values": {"bulk_modulus_GPa": 144, "shear_modulus_GPa": 88.6, "young_modulus_GPa": 221, "poisson_ratio": 0.24, "elastically_stable": true, "elastic_constants_GPa": {"C11": 270, "C12": 84.5, "C13": 74.7, "C33": 283, "C44": 80.2, "C14": 13.4}, "density_g_per_cm3": 6.89, "hydrostatic_bulk_modulus_GPa": 144, "bulk_modulus_bounds_GPa": [144, 144], "shear_modulus_bounds_GPa": [87.3, 90.0], "universal_anisotropy_index": 0.15, "bulk_over_shear_modulus": 1.62, "young_moduli_along_x_y_z_GPa": [230, 230, 252], "linear_compressibilities_along_x_y_z_per_TPa": [2.34, 2.34, 2.3], "longitudinal_sound_speed_km_per_s": 6.16, "transverse_sound_speed_km_per_s": 3.59, "mean_sound_speed_km_per_s": 3.98, "debye_temperature_K": 495, "minimum_lattice_thermal_conductivity_W_per_m_K": 1.3}, "structure": {"cell": {"a": 5.783, "c": 7.101}, "sites": [["Ba", "1a", 0, 0, 0], ["Ba", "1b", "1/3", "2/3", 0.3362], ["Ba", "1c", "2/3", "1/3", 0.667], ["Mg", "1a", 0, 0, 0.5028], ["Ta", "1b", "1/3", "2/3", 0.8237], ["Nb", "1c", "2/3", "1/3", 0.1797], ["O", "3d", 0.1718, 0.8282, 0.6748], ["O", "3d", 0.4993, 0.5007, 0.9996], ["O", "3d", 0.8282, 0.1718, 0.3249]], "relaxed_in": "r²SCAN", "starting_structure": "a calculated one from the Materials Project"}, "ground_state": {"method": "r²SCAN", "program": "dft", "energy_above_hull_meV_per_atom": 0, "magnetic_order": "none"}, "run_times": {"this_property": ["r²SCAN relaxation in a fixed cell for the elastic constants, 5 runs (15 atoms, 100 k-points): from 34 s (5 steps) to 77 s (6 steps) on 4 vCPUs (Intel Xeon), summing to 5.4 min."]}}